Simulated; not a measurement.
{"formula": "CrP2O7", "space_group": "P2_1/c", "property": "Bader charges", "method": {"name": "r²SCAN+U (U = 1 eV on Cr), with Bader's analysis of the density", "program": "our DFT code", "known_error": "In our tests on over 100 crystals, our DFT code's and VASP's mean charges of an element differed by 0.01 e in the median, and by about 0.3 e at most, in perchlorates, where our DFT code's match a calculation with all the electrons."}, "notes": ["Sites are numbered by element in the order of the structure's list, and are given only where an element's atoms differ by 0.05 e or more.", "A Bader charge is not an oxidation state: in a salt it's usually smaller, and in an alloy it also counts how the atoms share the space.", "Our own script averages the atoms' charges, and gives any maximum of the density on a bond between two like atoms of a non-metal or metalloid to those atoms.", "The remaining notes are on the crystal's structure and ground state.", "r²SCAN+U can choose the wrong magnetic order, or give one to a crystal that really has none."], "caution": "The crystal's structure or ground state is in some doubt; see the notes after the results.", "values": {"mean_charges_e": {"Cr": 2.23, "P": 3.91, "O": -1.44}, "charges_of_unlike_sites_e": {"O1": -1.41, "O2": -1.42, "O3": -1.41, "O4": -1.41, "O5": -1.41, "O6": -1.6, "O7": -1.4}, "mean_basin_volumes_Å3": {"Cr": 6.6, "P": 2.8, "O": 15.0}}, "structure": {"cell": {"a": 8.388, "b": 4.864, "c": 13.454, "beta": 114.42}, "sites": [["Cr", "4e", 0.2434, 0.252, 0.4881], ["P", "4e", 0.1719, 0.7475, 0.6188], ["P", "4e", 0.3395, 0.7487, 0.8717], ["O", "4e", -0.0086, 0.6466, 0.1003], ["O", "4e", 0.168, 0.0501, 0.0836], ["O", "4e", 0.2705, 0.5681, 0.0725], ["O", "4e", 0.2156, 0.5654, 0.3974], ["O", "4e", 0.3243, 0.0521, 0.3966], ["O", "4e", 0.2884, 0.7381, 0.2453], ["O", "4e", 0.4739, 0.1426, 0.0792]], "relaxed_in": "r²SCAN+U (U = 1 eV on Cr)", "starting_structure": "a calculated one from the Materials Project"}, "ground_state": {"method": "r²SCAN+U", "program": "our DFT code", "energy_above_hull_meV_per_atom": 30, "magnetic_order": "ferromagnetic", "kind_of_order_is_decided_in_this_method": false}, "notes_on_the_results": {"notes": ["The basins leave out 6% of the cell, where the density is under 0.001 electrons per bohr³.", "The remaining notes are on the crystal's structure and ground state.", "The crystal's relaxation moved far from the starting structure.", "Another structure of this formula, one from the Materials Project in space group P2_1, lies 6 meV per atom below the crystal.", "The magnetic order is undecided, since the lowest states are too close to rank with confidence.", "The gap depends on the order: in r²SCAN+U and on the same k-points, another state, with opposed spins and no net moment, has a gap that is 0.11 eV wider.", "In our tests on oxides of tetravalent or pentavalent Cr, so narrow a gap in r²SCAN with a U was typically a quarter of HSE06's. So it may be several times too narrow, though the only one that we could set against measurement was too wide."]}, "run_times": {"this_property": ["Our DFT code, r²SCAN+U single point with Bader charges (40 atoms, 96 k-points, spin-polarised): 5.4 min on 16 vCPUs (Intel Xeon)."]}}